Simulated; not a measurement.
{"formula": "C12H10N4", "space_group": "P2_1/c", "property": "band gap", "method": {"name": "HSE06, without phonons or spin–orbit coupling, but for the values that name the coupling", "program": "dft", "known_error": ""}, "notes": ["Coordinates of k are in the reciprocal axes of the conventional cell."], "structure": {"cell": {"a": 3.66, "b": 10.826, "c": 12.586, "beta": 89.9}, "sites": [["C", "4e", 0.0258, 0.2394, 0.1554], ["C", "4e", 0.1044, 0.2261, 0.2628], ["C", "4e", 0.2302, 0.0443, 0.1187], ["C", "4e", 0.2575, 0.1157, 0.2985], ["C", "4e", 0.3216, 0.0228, 0.2237], ["C", "4e", 0.3442, 0.1015, 0.4104], ["H", "4e", 0.0925, 0.6753, 0.8744], ["H", "4e", 0.0482, 0.1998, 0.8186], ["H", "4e", 0.2713, 0.5273, 0.5594], ["H", "4e", 0.3015, 0.1806, 0.4631], ["H", "4e", 0.4445, 0.5637, 0.748], ["N", "4e", 0.0865, 0.1507, 0.0837], ["N", "4e", 0.4668, 0.5019, 0.946]], "relaxed_in": "r²SCAN+rVV10", "starting_structure": "a measured one from the Crystallography Open Database"}, "values": {"band_gap_eV": 3.41, "gap_type": "indirect", "valence_top_at": "Γ", "conduction_bottom_at": "zone-boundary point k = (0.5, 0.5, 0)", "least_direct_gap_eV": 3.52, "least_direct_gap_at": "Γ", "band_gap_with_spin_orbit_eV": 3.41}, "ground_state": {"method": "r²SCAN+rVV10", "program": "dft", "energy_above_hull_meV_per_atom": 278, "band_gap_eV": 2.39, "magnetic_order": "none"}, "notes_on_the_results": {"notes": ["Spin–orbit coupling doesn't change the gap in r²SCAN on this structure, and so is taken not to change HSE06's.", "The remaining notes are on the crystal's structure and ground state.", "Its volume ends 8% smaller than in the measured structure from which it began. The calculation leaves out thermal and zero-point expansion."]}, "run_times": {"this_property": ["HSE06 single point with band energies (52 atoms, 24 k-points, bands at 4 k-points): 34 s on 32 vCPUs (Intel Xeon).", "r²SCAN single point, 2 runs (52 atoms): 5 s (20 k-points) and 11 s (90 k-points) on 16 vCPUs (AMD EPYC).", "r²SCAN single point with band energies, 3 runs (52 atoms, 20 k-points): from 10 s (bands at 63 k-points) to 11 s (bands at 36 k-points) on 16 vCPUs (AMD EPYC), summing to 31 s.", "r²SCAN+SOC single point with band energies (52 atoms, 20 k-points, with a search for the band edges over many further k-points): 17 s on 16 vCPUs (AMD EPYC).", "Together these used 35 vCPU-minutes.", "Of these, the runs added for a study of the band edges with spin–orbit coupling (methods run: r²SCAN, r²SCAN+SOC) used 17 vCPU-minutes.", "A calculation may also rest on runs that weren't added for it."]}}